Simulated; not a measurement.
{"formula": "ScRuIn5", "space_group": "P4/mmm", "property": "optical response and colour of a metal", "method": {"name": "r²SCAN", "program": "dft", "known_error": "In our tests on 21 metals, its reflectance near 633 nm missed the measured one by 4 percentage points in the median, but by 19 to 28 in copper, TiN and AuAl₂, and in an earlier test by 38 in VN."}, "notes": ["The spectrum is that of independent particles, without local fields or spin–orbit coupling. The free electrons' damping isn't calculated, but taken as 0.1 eV. The transitions between bands are smeared by 0.1 eV, and their lifetimes, which would smooth peaks and dips, are left out.", "A reflectance is a flat surface's at normal incidence, and the colour is that of its mirror reflection in daylight. They and ε are means over polarisations. The film is free-standing and has that mean ε, and the sunlight is AM1.5G. The sphere is far smaller than the wavelength, and a value for a range is a mean over photon energy. The dip is the lowest clear local minimum from 390 to 750 nm, and its place is only rough.", "The lowest plasmon is taken as the first energy at which ε₁ rises through zero with an ε₂ under 2, or under 5 if that zero is sharp. The strongest peak of energy loss can lie far higher. Over 8 eV ε₁ often grazes zero, so the plasmon can be many eV wide, and another zero could have counted. Its energy hasn't been tested against measurement."], "structure": {"cell": {"a": 4.563, "c": 7.348}, "sites": [["Sc", "1a", 0, 0, 0], ["Ru", "1b", 0, 0, 0.5], ["In", "1c", 0.5, 0.5, 0], ["In", "4i", 0, 0.5, 0.2969]], "relaxed_in": "r²SCAN", "starting_structure": "a calculated one from the Alexandria database"}, "values": {"unscreened_plasma_energy_of_free_electrons_eV": 4.32, "least_unscreened_plasma_energy_over_polarisations_eV": 4.1, "polarisation_of_plasmon_and_onset": "none, as they are those of the mean ε", "lowest_plasmon_eV": 12.62, "interband_onset_eV": null, "reflectance_percent": {"450 nm": 56, "550 nm": 52, "633 nm": 52, "650 nm": 52}, "permittivity_at_633_nm": {"ε1": 3.2, "ε2": 21}, "dip_in_reflectance": {"wavelength_nm": 520, "reflectance_percent": 51}, "interband_ε2": {"0.5 eV": 61, "0.75 eV": 27, "1 eV": 23, "1.25 eV": 26, "1.5 eV": 21, "2 eV": 21, "3 eV": 17, "5 eV": 9.7}, "colour_CIELAB": {"L*": 77, "a*": 2, "b*": -3, "C*": 4}, "sunlight_absorbed_by_an_opaque_piece_percent": 43, "daylight_through_a_10_nm_film_percent": 21, "width_of_hyperbolic_range_eV": 0.0, "absorption_of_a_small_sphere_in_water_um2_per_um3": {"400 to 700 nm": 12, "700 to 1350 nm": 5.9}, "mean_interband_ε2_from_800_to_2500_nm": 29}, "ground_state": {"method": "r²SCAN", "program": "dft", "energy_above_hull_meV_per_atom": 24, "magnetic_order": "none"}, "notes_on_the_results": {"notes": ["The free electrons' plasma energy is 4.32 eV (4.4 across c and 4.1 along c). The mean ε₁ first rises through zero at 1.07 eV, but with an ε₂ of 25 that is too damped to count as a plasmon. The lowest zero that is sharp, or has little loss, is the plasmon at 12.62 eV.", "The mean ε₂ of the transitions between bands is already over 1 at 0.3 eV, the lowest energy that is looked at, so no onset is given. A clear window, in which it stays under 1 just above the plasmon, is looked for only where the plasmon lies under 5 eV.", "At 633 nm, depending on the polarisation, it reflects 50% across c and 56% along c, a contrast of 6 points.", "The absorption of a small sphere of it in water has no strong, clear peak between 0.5 and 5 eV, but rises to 55 μm² per μm³ by 5 eV. The sphere's plasmon needs ε₁ near −3.5 and a small ε₂.", "From 2.20 eV to 2.86 eV, ε₁ is negative for one polarisation and positive for another, and that is the widest of several such stretches. But to count as hyperbolic it has to be larger in size than ε₂ in both, and no such range is 0.05 eV wide. Within that stretch it comes nearest at 2.58 eV, where ε is 5.1 + 20i across c and −5.5 + 22i along c."]}, "run_times": {"this_property": ["r²SCAN single point with independent-particle optics (7 atoms, 384 k-points, 192-point k-mesh for the optics, 102 bands, k·p interpolation between the k-points): 59 s on 4 vCPUs (AMD EPYC)."]}}